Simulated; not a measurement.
{"formula": "ScAsO3", "space_group": "R3m", "property": "infrared spectrum", "method": {"name": "r²SCAN, from the harmonic vibrations at Γ and the Born charges", "program": "our DFT code", "known_error": "In our tests of r²SCAN on 200 measured infrared and Raman lines of 41 crystals, half of the frequencies were within 1.6% and nine in ten within 7%, soft ones worst, but no intensity was compared with a measurement."}, "notes": ["By symmetry, the optical modes are 3A1 + 4E, seen in both Raman and infrared spectra; and A2, seen in neither.", "Only a few kinds of bond are examined in naming a mode's motion, so it may also stretch others.", "The lines are at their harmonic, transverse frequencies. Stability away from Γ wasn't calculated. Intensities are areas, averaged over directions and for a mole of the formula as it's written. A relative one has the largest as 100, and is null where symmetry forbids the line. Brackets give the direction of the field that is absorbed. Only the main shares of the kinetic energy are given.", "The remaining notes are on the crystal's structure and ground state.", "The gap in r²SCAN is typically 20 to 30% too narrow, by our tests."], "structure": {"cell": {"a": 5.748, "c": 7.619}, "sites": [["Sc", "3a", 0, 0, 0], ["As", "3a", 0, 0, 0.3626], ["O", "9b", 0.1857, 0.8143, 0.8915]], "relaxed_in": "r²SCAN", "starting_structure": "a calculated one, made by putting other elements into a structure from the Materials Project or the Crystallography Open Database and relaxing it with the learned potential PET-OMat"}, "values": {"infrared_active_lines": 7, "strongest_line_cm-1": 566, "its_intensity_km_per_mol": 2344, "total_intensity_km_per_mol": 4440, "highest_polar_longitudinal_frequency_cm-1": 765, "lines": [{"frequency_cm-1": 181, "symmetry": "A2", "relative_intensity": null, "raman_active": false, "kinetic_energy": "O 100%", "motion": "turns AsO₃ groups"}, {"frequency_cm-1": 221, "symmetry": "E (⊥ c)", "relative_intensity": 0, "raman_active": true, "kinetic_energy": "As 37%, Sc 33%, O 30%"}, {"frequency_cm-1": 297, "symmetry": "A1 (∥ c)", "relative_intensity": 8, "raman_active": true, "kinetic_energy": "Sc 69%, As 25%"}, {"frequency_cm-1": 314, "symmetry": "E (⊥ c)", "relative_intensity": 48, "raman_active": true, "kinetic_energy": "O 67%, Sc 33%"}, {"frequency_cm-1": 452, "symmetry": "E (⊥ c)", "relative_intensity": 2, "raman_active": true, "kinetic_energy": "O 85%", "motion": "bends AsO₃ groups"}, {"frequency_cm-1": 496, "symmetry": "A1 (∥ c)", "relative_intensity": 32, "raman_active": true, "kinetic_energy": "O 71%, As 25%", "motion": "bends AsO₃ groups"}, {"frequency_cm-1": 566, "symmetry": "E (⊥ c)", "relative_intensity": 100, "raman_active": true, "kinetic_energy": "O 89%", "motion": "stretches As–O antisymmetrically"}, {"frequency_cm-1": 750, "symmetry": "A1 (∥ c)", "relative_intensity": 0, "raman_active": true, "kinetic_energy": "O 94%", "motion": "stretches As–O symmetrically"}]}, "ground_state": {"method": "r²SCAN", "program": "our DFT code", "energy_above_hull_meV_per_atom": 29, "magnetic_order": "none"}, "notes_on_the_results": {"notes": ["The Born charges, as means over directions and each element's atoms, are 3.94 for Sc, 2.56 for As and −2.17 for O. A line's dipole needn't follow from the mean Born charges, since their principal values run from −3.56 to −1.12 for O.", "The remaining notes are on the crystal's structure and ground state.", "An estimate puts this formula's other structure higher. It rests on a stored DFT result in VASP's r²SCAN, shifted by a fit to the scale of our DFT code's r²SCAN. Only the shift depends on a structure that a learned potential relaxed."]}, "run_times": {"this_property": ["Our DFT code, r²SCAN DFPT Γ-point phonons, permittivity and Born charges with their ground state (5 atoms, 112 k-points, further k-points of its own for the field's response): 20 s on 4 vCPUs (AMD EPYC)."]}}